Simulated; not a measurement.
{"formula": "Fe3NiAl4", "space_group": "P4/mmm", "property": "relaxed structure and formation energy", "method": {"name": "r²SCAN", "program": "dft", "known_error": "On magnetic metals in our tests, it missed measured formation enthalpies by 0.08 eV per atom and volumes by 2% on average. Its competing phases and elements may have used any of our builds. Put on one zero, their energies agreed within 0.13 meV per atom in nine of ten, but about one magnetic run in fifty ended in another state."}, "notes": ["A learned potential took the relaxation's first steps, and DFT finished it. No distortion of lower symmetry was looked for, except any that an order of spins or orbitals brings, so the crystal may be unstable against one.", "The hull is built from a list of measured and predicted phases of these elements, in the same method. Most of those were relaxed by a learned potential and then loosely by DFT, which in a few left the potential's cell as it was.", "In our tests the cohesive energies of 22 transition metals missed by 0.4 eV per atom on average, and a compound carries its elements' errors in proportion.", "The states at the Fermi level are averaged over about 0.1 eV.", "A label such as Fe1 counts that element's sites, in the structure's order.", "The formation energy is relative to ferromagnetic bcc Fe, ferromagnetic fcc Ni and fcc Al.", "Our list of phases has no other structure of this formula, so none was compared.", "r²SCAN puts the magnetic metals Cr, Fe and Co too low in energy beside many of their compounds, so one that has been made can seem unstable, most of all where that element is among its competing phases. In our tests, the formation energies of CoSb, Co₂P, Zr₂Co, HfCo₂, FeGe, FeSi and Cr₃Si lay about 0.1 to 0.2 eV per atom above measured ones, but those of Pt's alloys with Cr or Fe (CrPt₃, FePt, FePt₃ and Fe₃Pt) lay about as far below.", "r²SCAN can give a metal moments that are too large, or that the real one lacks, and can choose the wrong order."], "caution": "Some of these results are doubtful; see the notes after them.", "values": {"formation_energy_eV_per_atom": -0.337, "energy_above_hull_meV_per_atom": 28, "cohesive_energy_eV_per_atom": 4.46, "band_gap_eV": 0.0, "states_at_fermi_level_per_eV_per_atom": 0.3, "unenhanced_sommerfeld_coefficient_mJ_per_K2_per_mol_of_atoms": 0.71, "density_g_per_cm3": 5.52, "volume_Å3_per_atom": 12.57, "magnetic_order": "ferrimagnetic", "kind_of_order_is_decided_in_this_method": true, "net_moment_μB_per_formula_unit": 2.29, "dimensions_of_bonding": 3, "is_polar": false, "nearest_neighbours_Å": {"Ni–Al": 2.47, "Fe–Al": 2.62}, "neighbours": {"Fe1": "8 Al at 2.62 Å and 4 Fe at 2.67 Å [cuboctahedron]", "Fe2": "8 Al at 2.62 Å and 4 Fe at 2.67 Å [cuboctahedron]", "Ni": "8 Al at 2.47 Å and 4 Ni at 2.67 Å [cuboctahedron]", "Al1": "8 Fe at 2.62 Å and 4 Al at 2.67 Å [cuboctahedron]", "Al2": "4 Ni at 2.47 Å, 4 Fe at 2.62 Å and 4 Al at 2.67 Å [cuboctahedron]"}, "shortest_distances_of_other_pairs_Å": {"Fe–Ni": 3.42}, "lowest_mixture_of_other_formulas": [{"formula": "Fe3Al4", "space_group": "C2/m", "share_of_atoms": 0.35, "formation_energy_eV_per_atom": -0.251, "structure_is_by_analogy": true}, {"formula": "Fe2Al", "space_group": "P-3m1", "share_of_atoms": 0.338, "formation_energy_eV_per_atom": -0.227, "structure_is_from": "Alexandria"}, {"formula": "Ni2Al3", "space_group": "P-3m1", "share_of_atoms": 0.312, "formation_energy_eV_per_atom": -0.64, "structure_is_from": "the Materials Project"}], "energy_above_that_mixture_meV_per_atom": 28}, "structure": {"cell": {"a": 2.669, "c": 14.122}, "sites": [["Fe", "1a", 0, 0, 0], ["Fe", "2g", 0, 0, 0.2581], ["Ni", "1b", 0, 0, 0.5], ["Al", "2h", 0.5, 0.5, 0.1291], ["Al", "2h", 0.5, 0.5, 0.387]], "relaxed_in": "r²SCAN", "before_relaxation": {"source": "a calculated one from the Alexandria database", "space_group": "P4/mmm", "cell": {"a": 2.885, "c": 11.417}, "sites": [["Fe", "1a", 0, 0, 0], ["Fe", "2g", 0, 0, 0.2505], ["Ni", "1b", 0, 0, 0.5], ["Al", "2h", 0.5, 0.5, 0.1268], ["Al", "2h", 0.5, 0.5, 0.3709]]}}, "notes_on_the_results": {"notes": ["The crystal's relaxation moved far from the starting structure.", "Against the structure on which the magnetic orders were first compared, the lowest one's relaxation strains the crystal by up to 8.6%."]}, "run_times": {"relaxation_and_ground_state": ["The learned potential PET-OMat, first guess at the structure, which DFT may not use (8 atoms): 12 s on 4 vCPUs (Intel Xeon).", "r²SCAN single point, 25 runs: from 6 s (8 atoms, 484 k-points, spin-polarised, light settings) to 32 s (16 atoms, 256 k-points, spin-polarised, light settings) on 4 vCPUs (AMD EPYC), summing to 7.3 min.", "r²SCAN single point, 8 runs (16 atoms, spin-polarised): from 10 s (200 k-points, light settings) to 30 s (256 k-points, light settings) on 16 vCPUs (AMD EPYC), summing to 2.3 min.", "r²SCAN relaxation, 14 runs (spin-polarised): from 7 s (8 atoms, 392 k-points, 2 steps) to 83 s (16 atoms, 200 k-points, 14 steps) on 16 vCPUs (AMD EPYC), summing to 5.0 min.", "r²SCAN single point, 9 runs (spin-polarised, light settings): from 17 s (16 atoms, 196 k-points) to 41 s (16 atoms, 256 k-points) on 4 vCPUs (AMD EPYC), summing to 4.4 min.", "r²SCAN single point, 3 runs (spin-polarised, light settings): from 63 s (32 atoms, 128 k-points) to 1.8 min (16 atoms, 256 k-points) on 16 vCPUs (AMD EPYC), summing to 4.5 min.", "r²SCAN single point with band energies (8 atoms, 900 k-points, bands at 213 k-points, spin-polarised): 13 s on 16 vCPUs (AMD EPYC).", "Together these used 4.0 vCPU-hours."]}}